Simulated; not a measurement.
{"formula": "CrV3Se8", "space_group": "R-3m", "property": "plasma frequency and Fermi velocity", "method": {"name": "r²SCAN+rVV10", "program": "The DFT code and BoltzTraP2 26.3.1", "known_error": "In our tests on 28 metals, its plasma frequencies missed the measured ones by 13% in the median and were mostly too high, most of all in the magnets Fe and FeSn, at 1.7 and 2.6 times the measured."}, "notes": ["BoltzTraP2 interpolated the bands from 264 irreducible k-points. The sums over the Fermi surface are at 300 K, without spin–orbit coupling. The plasma frequency is Drude's, unscreened. All electrons are taken to have one mean free path λ, which isn't calculated. Correlations that make electrons heavier are left out.", "These are the figures of the magnetic order that is given, and can change much with that order.", "The remaining notes are on the crystal's structure and ground state.", "Without a U, r²SCAN+rVV10 can turn an insulating sulfide or selenide with moments into a metal, as r²SCAN did GaV₄S₈ in our tests, though most such metals had no gap in HSE06 either.", "r²SCAN+rVV10 can give a metal moments that are too large, or that the real one lacks, and can choose the wrong order."], "caution": "The crystal's structure or ground state is in some doubt; see the notes after the results.", "structure": {"cell": {"a": 6.758, "c": 18.969}, "sites": [["Cr", "3a", 0, 0, 0], ["V", "9e", 0.5, 0, 0], ["Se", "6c", 0, 0, 0.2522], ["Se", "18h", 0.1662, 0.8338, 0.0816]], "relaxed_in": "r²SCAN+rVV10", "starting_structure": "a calculated one from the Alexandria database"}, "values": {"plasma_frequency_eV": 2.26, "rms_fermi_velocity_1e5_m_per_s": 2.63, "resistivity_times_mean_free_path_1e-16_ohm_m2": 31.7, "lowest_plasma_frequency_eV": 0.79, "highest_plasma_frequency_eV": 2.71, "resistivity_times_mean_free_path_along_best_axis_1e-16_ohm_m2": 22.9, "resistivity_times_mean_free_path_along_worst_axis_1e-16_ohm_m2": 137, "spin_polarisation_of_current_percent": -44}, "ground_state": {"method": "r²SCAN+rVV10", "program": "dft", "energy_above_hull_meV_per_atom": 35, "magnetic_order": "ferrimagnetic", "kind_of_order_is_decided_in_this_method": false}, "notes_on_the_results": {"notes": ["The plasma frequency is 2.71 eV in the ab plane and 0.79 along c, with a root mean square of 2.26.", "The resistivity times λ is 22.9 × 10⁻¹⁶ Ω m² in the ab plane and 137 along c, with a harmonic mean of 31.7.", "The mean plasma frequency is 1.19 eV for the majority spin and 1.92 eV for the minority spin, which add in squares. In these sums the two spins have 0.46 and 0.13 states per eV and atom, with root-mean-square velocities of 1.56 and 4.85 × 10⁵ m/s. With one relaxation time, the current's spin polarisation is 44%, in favour of the minority spin.", "The remaining notes are on the crystal's structure and ground state.", "The magnetic order is undecided, since the lowest states are too close to rank with confidence.", "Against the structure on which the magnetic orders were first compared, the lowest one's relaxation strains the crystal by up to 1.3%."]}, "run_times": {"this_property": ["r²SCAN+rVV10 single point with band energies, 5 runs (12 atoms, 8×8×8 k-mesh, spin-polarised): from 24 s (bands at 44 k-points) to 60 s (bands at 320 k-points) on 16 vCPUs (AMD EPYC), summing to 3.5 min.", "BoltzTraP2, band interpolation and Boltzmann transport, 3 runs (12 atoms, 9 bands): from 4 s (44 irreducible k-points) to 7 s (264 irreducible k-points) on 4 vCPUs (AMD EPYC), summing to 16 s.", "Together these used 56 vCPU-minutes."]}}